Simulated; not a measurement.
{"formula": "AgBiGe2S6", "space_group": "C2/c", "property": "orbital make-up of the electronic states", "method": {"name": "r²SCAN, with Löwdin's projections of the states", "program": "our DFT code", "known_error": "In our tests on 61 crystals, our DFT code and VASP agreed within 0.05 eV on a centre and 1 point on a share nine times in ten, but another choice of orbitals often changes a share by 10 to 60% of itself, and typically moves a centre by 0.1 eV, or by 0.3 for an early metal's d and 0.7 for a metal's p."}, "notes": ["Our DFT code projects the states on free atoms' orbitals, made orthogonal by Löwdin's method, and our own script averages over energy, so counts and shares are approximate.", "A shell's centre is the mean energy of the middle 80% of its filled states, over all its element's atoms, and its marks are the means around their 10% and 90% points. Its count includes its share of the bonds, so a formally empty shell has one too.", "Energies are from the valence-band top, and states are counted down to −12 eV, or −17 for Bi 6s, Bi 6p, Ge 4s, Ge 4p and S 3p. A shell may have gaps between its marks, so its centre is a mean and needn't be a level. Weight in a distant band can pull a mark far out, and the centre too.", "The shares of the highest filled and the lowest empty state are means over any states that are degenerate with them. Those within 0.3 eV can differ, since a flatter band nearby can outweigh that state.", "The rest of the states lies in shells that aren't named, such as most elements' outer s, or in no orbital, as between the atoms. Most metals' empty p shells aren't projected on, so their neighbours' counts and shares take in part of that weight.", "These states are calculated without spin–orbit coupling, which would split Bi 6p.", "The remaining notes are on the crystal's structure and ground state.", "r²SCAN puts Cu's and Ag's filled d levels too high, so such a compound's gap is typically 0.6 to 1.1 eV too narrow, and can close.", "With spin–orbit coupling a gap in r²SCAN is usually too narrow, so it needn't be nearer the real one than the gap without."], "structure": {"cell": {"a": 12.737, "b": 11.858, "c": 6.529, "beta": 106.1}, "sites": [["Ag", "4e", 0, 0.1981, 0.25], ["Bi", "4e", 0, 0.6232, 0.25], ["Ge", "8f", 0.2024, 0.0771, 0.7621], ["S", "8f", 0.1178, 0.4195, 0.1737], ["S", "8f", 0.135, 0.0698, 0.046], ["S", "8f", 0.1361, 0.2366, 0.6006]], "relaxed_in": "r²SCAN", "starting_structure": "a calculated one from the Alexandria database"}, "values": {"filled_shells": {"Ag 4d": {"electrons_per_atom": 9.8, "centre_eV": -2.94, "lower_mark_eV": -4.2, "upper_mark_eV": -1.4}, "Bi 6s": {"electrons_per_atom": 2.0, "centre_eV": -10.33, "lower_mark_eV": -13.6, "upper_mark_eV": -3.2}, "Bi 6p": {"electrons_per_atom": 2.1, "centre_eV": null, "lower_mark_eV": null, "upper_mark_eV": -1.8}, "Ge 4s": {"electrons_per_atom": 1.2, "centre_eV": -10.5, "lower_mark_eV": -14.8, "upper_mark_eV": -6.3}, "Ge 4p": {"electrons_per_atom": 2.2, "centre_eV": null, "lower_mark_eV": null, "upper_mark_eV": -2.5}, "S 3p": {"electrons_per_atom": 4.6, "centre_eV": -2.77, "lower_mark_eV": -6.0, "upper_mark_eV": -0.8}}, "shares_within_0.3_eV_of_the_valence_band_top_percent": {"S 3p": 71, "Ag 4d": 18, "Bi 6s": 3, "Ge 4p": 1, "Bi 6p": 1, "the rest": 5}, "shares_within_0.3_eV_of_the_conduction_band_bottom_percent": {"S 3p": 33, "Bi 6p": 27, "Ge 4s": 18, "Ge 4p": 6, "the rest": 15}, "shares_of_the_highest_filled_state_percent": {"S 3p": 77, "Ag 4d": 13, "Bi 6s": 5, "Ge 4p": 1, "the rest": 3}, "shares_of_the_lowest_empty_state_percent": {"S 3p": 32, "Bi 6p": 27, "Ge 4s": 19, "Ge 4p": 5, "the rest": 16}}, "ground_state": {"method": "r²SCAN", "program": "our DFT code", "energy_above_hull_meV_per_atom": 53, "magnetic_order": "none"}, "notes_on_the_results": {"notes": ["Part of Bi 6p lies far down, among the s bands, which pull its lower mark down to −11.6 eV, and can pull its centre too, which comes out at −4.45 eV, so neither is given as a value.", "Part of Ge 4p lies far down, among the s bands, which pull its lower mark down to −13.3 eV, and can pull its centre too, which comes out at −6.67 eV, so neither is given as a value."]}, "run_times": {"this_property": ["Our DFT code, r²SCAN single point with density of states (20 atoms, 36 k-points, 441-point k-mesh for the density of states): 48 s on 16 vCPUs (AMD EPYC)."]}}